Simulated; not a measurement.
{"material": "amorphous SiO₂/largely crystalline HfO₂ with an oxide layer of Gd, at 10.9×10¹⁴ cations/cm²", "family": "thinner and thicker dipole layers between amorphous silica and largely crystalline hafnia", "design": {"dopant": "Gd", "codopant": null, "share": 50, "cations": 12}, "added_cations_1e14_per_cm2": {"Gd": 10.88}, "method": "Learned potentials made this structure. NEP89 quenched the two films, and PET-MAD relaxed them, and then, with every mass set to 25 u, melted the middle of the stack at 5000 K, held it at 3200 K for 4.5 ps, cooled it to 1400 K in 9 ps and then to 100 K, and relaxed it. r²SCAN in VASP at 420 eV (PAW, Γ point, dipole correction) then relaxed it for up to 12 steps, towards 0.12 eV/Å. Atoms tagged 0 stayed where the potentials put them, and those tagged 2 moved as one body. A threshold shift is the vacuum step of a blank, which is the same stack with a layer of HfO₂, less this stack's. The learned potential is poor for open 4f shells, so it melted Y in place of Gd, and only the DFT relaxation tells the two apart. There Gd is trivalent, with its 4f electrons held in the core, so their levels are left out of the gap. Our DFT code has no PAW file of Eu, Gd or Yb with 4f in the core, so VASP calculated these cells. The undoped ones are our DFT code's. The blank's layer has as many cations as this one. What HSE06 adds to the blank is taken from a blank with eight. No cell was tested for whether bonds still join the silica to the hafnia.", "check_against_measurements": "At this dose the method failed its check. With La, Al and Y, mean shifts from the blank were 0.37 V off, where predicting no shift gives 0.29, though the three came out in the measured order. From the stack with no layer, which wasn't the check's zero, they were 0.20 V off. The measured values were interpolated or scaled from other doses, and the other elements and quantities are unchecked at this one. Measured with Gd alone, in other stacks: about −0.35 V from a cap of unknown dose, though +0.11 V without the gate's silicon overlayer (Caraveo-Frescas et al., Applied Physics Letters, 2012).", "limits": "There is no silicon channel, gate metal or fixed charge, and the layer was put at the interface by hand. The potentials have no explicit long-range electrostatics. PET-MAD's energies favour large dipoles more than r²SCAN's do, so it probably exaggerates differences between layers. The slab's free faces can set its gap. The melt's height is fixed by an assumed volume for each oxide, which the added thickness mostly repeats.", "note": "This is one small glass. Its step scatters from glass to glass by 0.6 to 1.2 V, depending on the layer, so only the mean of many is a prediction. A state's shares are of its weight inside VASP's PAW spheres, and another division would give other shares.", "zero_of_the_shifts": "The blank only adds HfO₂ to HfO₂, which should shift nothing, yet its vacuum step lies 0.41 ± 0.05 V from that of the stack with no layer, for an unknown cause. So the zero of these shifts is unsure by about that much, and those from the blank were mostly more negative than the measured ones.", "threshold_shift_of_all_cells_V": {"mean": -0.701, "standard_error": 0.078, "cells": 128, "mean_from_the_stack_with_no_layer": -0.291}, "r2SCAN": {"vacuum_step_hafnia_less_silica_eV": -0.909, "slab_gap_eV": 4.036, "highest_filled_state_shares": {"Si": 0.0, "O": 0.91, "Hf": 0.02, "Gd": 0.07}, "lowest_empty_state_shares": {"Si": 0.0, "O": 0.14, "Hf": 0.86, "Gd": 0.0}, "threshold_shift_V": -0.544, "largest_force_left_eV_per_angstrom": 1.427, "dopants": {"Gd": {"effective_coordination_number": 5.12, "oxygen_bond_angstrom": 2.285, "share_of_its_oxygens_on_Si": 0.47, "share_of_its_oxygens_on_Hf": 0.42}}, "Si_O_Si_bridges": 39, "oxygens_on_one_Si": 18, "O_O_bonds": 0}, "structure_from_the_learned_potentials": {"cell_angstrom": [10.5, 10.5, 31.0], "elements": "Si O Si O O O O O O Si O O Si O O O Si O O O Si O O O Si O O O O O Si O Si Si Si Si Si Si O O O O O Si Si O O O Si O O Si O Si Si O O Si O Si O O O O Si O O O O O Si O O O O Hf O O O O Hf O O Hf O Hf Hf O O O O O Hf O Hf O Hf O Hf Hf Hf O Hf O Hf O Hf O Hf O O Hf O O Hf O Hf O O O O O O Hf Hf Hf Hf O O O O Hf O O O O O O O O O Hf O O O Gd Gd Gd O Gd O O O Gd Gd Gd O O O O O Gd O Gd Gd O O O O Gd Gd O O O", "tags": "110101100111101110000000111110101111000111001001001010011001101110010001122221121222121211112112111212122211222112112211121112211222222211112212111111111111111111111111111111", "positions_angstrom": [[2.429, 1.135, 13.762], [2.778, 10.068, 13.538], [9.562, 9.841, 6.696], [9.963, 5.974, 13.004], [8.583, 8.67, 6.088], [2.054, 1.777, 12.274], [2.594, 0.652, 9.91], [3.155, 3.699, 8.252], [9.185, 4.072, 5.992], [3.049, 4.968, 11.644], [10.107, 8.935, 12.401], [1.35, 8.926, 17.395], [7.72, 8.484, 9.875], [2.905, 9.26, 7.984], [5.523, 9.324, 12.609], [5.722, 3.26, 10.051], [2.734, 9.578, 9.587], [1.441, 1.63, 7.687], [7.373, 2.01, 6.171], [2.531, 6.176, 7.702], [7.741, 3.559, 6.623], [5.068, 5.57, 7.981], [2.299, 7.861, 5.761], [6.284, 1.317, 8.443], [1.98, 10.239, 18.121], [1.265, 2.815, 9.967], [9.284, 9.002, 9.881], [4.051, 3.641, 11.992], [8.34, 1.226, 13.127], [8.574, 0.166, 7.713], [7.312, 5.21, 15.716], [7.752, 3.458, 8.278], [5.385, 9.99, 11.124], [6.978, 2.523, 9.33], [5.336, 2.756, 11.536], [8.217, 2.52, 12.139], [7.122, 0.737, 7.186], [2.515, 6.272, 6.084], [0.587, 4.054, 7.707], [2.42, 9.448, 19.582], [7.21, 6.422, 14.639], [3.422, 5.506, 10.147], [2.121, 0.061, 5.783], [1.067, 1.28, 6.118], [0.222, 4.582, 12.903], [4.037, 5.784, 5.607], [10.129, 0.573, 5.784], [1.449, 8.837, 10.306], [3.575, 5.255, 8.536], [0.416, 9.106, 7.208], [0.166, 0.532, 10.936], [7.108, 8.424, 6.787], [0.932, 4.079, 14.276], [5.492, 5.781, 6.421], [1.964, 9.177, 6.658], [6.721, 9.759, 10.259], [4.108, 9.212, 10.431], [1.657, 3.068, 8.424], [7.347, 8.009, 8.347], [1.503, 1.455, 10.815], [7.544, 7.387, 11.013], [6.373, 9.893, 6.628], [9.497, 3.476, 12.413], [1.469, 4.672, 11.801], [10.487, 9.397, 10.888], [0.985, 2.749, 5.409], [1.237, 5.369, 5.536], [8.014, 2.156, 10.546], [6.233, 7.219, 6.155], [6.572, 4.59, 6.095], [0.334, 4.105, 6.106], [6.63, 3.026, 12.543], [7.573, 9.512, 21.399], [2.374, 8.115, 23.77], [0.611, 3.182, 25.586], [4.123, 7.001, 24.057], [5.868, 5.595, 23.571], [0.58, 1.487, 21.864], [4.035, 1.496, 21.972], [7.627, 0.375, 25.522], [5.793, 0.155, 21.453], [4.119, 3.186, 25.584], [0.617, 0.373, 25.528], [4.117, 1.75, 24.059], [4.266, 4.366, 21.443], [0.623, 6.999, 24.064], [9.18, 5.535, 21.456], [7.615, 3.184, 25.581], [1.967, 3.935, 20.357], [6.399, 4.342, 19.64], [0.636, 9.39, 21.568], [4.366, 3.009, 18.357], [9.365, 4.334, 25.159], [0.246, 3.376, 17.81], [6.02, 5.474, 21.408], [2.361, 0.338, 23.574], [7.604, 2.751, 20.244], [4.499, 7.41, 17.956], [8.945, 0.327, 18.005], [2.365, 4.333, 25.159], [2.292, 0.078, 21.468], [5.867, 2.866, 23.764], [7.564, 8.344, 19.744], [4.115, 5.625, 25.525], [0.613, 1.748, 24.057], [4.129, 8.434, 25.585], [9.478, 0.067, 21.452], [9.408, 9.433, 19.619], [5.868, 4.335, 25.153], [7.622, 8.434, 25.583], [5.873, 8.118, 23.762], [4.222, 8.066, 20.02], [0.588, 6.359, 21.739], [9.366, 5.594, 23.578], [2.507, 5.572, 21.413], [7.511, 1.687, 18.271], [9.376, 9.586, 25.154], [9.376, 8.116, 23.77], [9.49, 4.037, 20.035], [2.384, 1.474, 19.965], [9.336, 1.465, 19.914], [0.628, 8.431, 25.591], [5.726, 1.706, 20.154], [3.886, 2.784, 20.272], [0.609, 2.536, 19.59], [7.618, 1.75, 24.053], [5.876, 9.583, 25.154], [7.647, 6.779, 21.965], [9.276, 0.838, 16.095], [5.87, 0.342, 23.571], [7.614, 5.627, 25.531], [7.623, 7.001, 24.058], [4.12, 0.375, 25.527], [2.364, 2.862, 23.773], [9.371, 0.341, 23.567], [2.359, 5.59, 23.575], [2.601, 6.783, 19.82], [4.08, 9.475, 21.574], [4.17, 6.829, 21.87], [5.988, 6.98, 20.006], [0.617, 5.623, 25.536], [2.374, 9.584, 25.159], [7.624, 1.496, 21.9], [9.365, 2.868, 23.765], [3.308, 0.333, 17.507], [9.424, 5.241, 18.012], [5.335, 0.92, 17.897], [5.174, 5.016, 17.818], [7.184, 6.029, 17.174], [10.426, 2.816, 15.759], [5.923, 4.317, 15.683], [0.585, 6.455, 17.837], [5.179, 1.105, 11.513], [3.72, 8.188, 13.261], [0.594, 7.887, 19.534], [6.237, 8.173, 16.229], [7.622, 4.204, 21.795], [1.002, 1.2, 14.579], [7.869, 9.19, 14.349], [3.357, 5.112, 16.457], [7.696, 9.113, 17.83], [8.384, 7.367, 12.981], [3.497, 5.935, 12.87], [9.77, 10.368, 14.139], [2.641, 7.126, 16.868], [8.995, 6.748, 19.746], [0.647, 0.736, 18.295], [3.61, 2.057, 14.401], [4.208, 7.78, 15.222], [6.404, 0.321, 14.053], [3.869, 4.226, 14.638], [8.706, 4.37, 15.892], [5.681, 9.59, 19.568], [5.861, 10.363, 16.006]]}, "structure_after_r2SCAN": {"cell_angstrom": [10.5, 10.5, 31.0], "elements": "Si O Si O O O O O O Si O O Si O O O Si O O O Si O O O Si O O O O O Si O Si Si Si Si Si Si O O O O O Si Si O O O Si O O Si O Si Si O O Si O Si O O O O Si O O O O O Si O O O O Hf O O O O Hf O O Hf O Hf Hf O O O O O Hf O Hf O Hf O Hf Hf Hf O Hf O Hf O Hf O Hf O O Hf O O Hf O Hf O O O O O O Hf Hf Hf Hf O O O O Hf O O O O O O O O O Hf O O O Gd Gd Gd O Gd O O O Gd Gd Gd O O O O O Gd O Gd Gd O O O O Gd Gd O O O", "tags": "110101100111101110000000111110101111000111001001001010011001101110010001122221121222121211112112111212122211222112112211121112211222222211112212111111111111111111111111111111", "positions_angstrom": [[2.192, 0.978, 13.704], [2.088, 9.861, 13.278], [9.562, 9.841, 6.696], [10.054, 5.98, 12.983], [8.583, 8.67, 6.088], [1.932, 1.789, 12.264], [2.594, 0.631, 9.936], [3.155, 3.699, 8.252], [9.185, 4.072, 5.992], [3.051, 4.889, 11.584], [10.109, 8.726, 12.282], [0.724, 8.979, 16.465], [7.708, 8.45, 9.863], [2.905, 9.26, 7.984], [5.448, 9.341, 12.642], [5.784, 3.259, 10.083], [2.753, 9.57, 9.582], [1.441, 1.63, 7.687], [7.373, 2.01, 6.171], [2.531, 6.176, 7.702], [7.741, 3.559, 6.623], [5.068, 5.57, 7.981], [2.299, 7.861, 5.761], [6.284, 1.317, 8.443], [1.339, 10.056, 17.539], [1.215, 2.776, 9.943], [9.276, 8.916, 9.821], [4.05, 3.565, 11.946], [8.674, 1.252, 13.114], [8.574, 0.166, 7.713], [6.788, 5.05, 15.363], [7.752, 3.458, 8.278], [5.383, 9.966, 11.147], [7.005, 2.506, 9.334], [5.366, 2.688, 11.534], [8.29, 2.433, 12.091], [7.122, 0.737, 7.186], [2.515, 6.272, 6.084], [0.587, 4.054, 7.707], [1.742, 9.14, 18.926], [6.735, 6.23, 14.258], [3.41, 5.497, 10.126], [2.121, 0.061, 5.783], [1.067, 1.28, 6.118], [0.205, 4.553, 12.833], [4.037, 5.784, 5.607], [10.129, 0.573, 5.784], [1.472, 8.776, 10.25], [3.575, 5.255, 8.536], [0.416, 9.106, 7.208], [0.155, 0.434, 10.855], [7.108, 8.424, 6.787], [0.776, 3.996, 14.243], [5.492, 5.781, 6.421], [1.964, 9.177, 6.658], [6.741, 9.736, 10.308], [4.122, 9.177, 10.412], [1.657, 3.068, 8.424], [7.347, 8.009, 8.347], [1.446, 1.413, 10.791], [7.426, 7.303, 10.915], [6.373, 9.893, 6.628], [9.43, 3.56, 12.329], [1.474, 4.564, 11.772], [10.481, 9.308, 10.827], [0.985, 2.749, 5.409], [1.237, 5.369, 5.536], [8.069, 2.102, 10.5], [6.233, 7.219, 6.155], [6.572, 4.59, 6.095], [0.334, 4.105, 6.106], [6.676, 2.825, 12.541], [7.01, 9.298, 20.993], [1.801, 7.9, 23.259], [0.038, 2.967, 25.074], [3.55, 6.787, 23.546], [5.295, 5.38, 23.06], [0.01, 1.289, 21.369], [3.464, 1.283, 21.474], [7.054, 0.16, 25.011], [5.222, -0.037, 20.944], [3.546, 2.971, 25.072], [0.044, 0.158, 25.017], [3.543, 1.536, 23.548], [3.701, 4.146, 20.957], [0.05, 6.784, 23.552], [8.592, 5.269, 20.982], [7.042, 2.97, 25.07], [1.38, 3.699, 19.937], [5.871, 4.109, 19.226], [0.101, 9.212, 21.122], [3.75, 2.936, 17.918], [8.792, 4.12, 24.647], [-0.298, 3.111, 17.334], [5.458, 5.234, 20.963], [1.788, 0.123, 23.062], [7.032, 2.513, 19.768], [4.022, 7.348, 17.552], [8.337, 0.077, 17.628], [1.792, 4.119, 24.648], [1.712, -0.092, 20.985], [5.294, 2.651, 23.252], [7.003, 8.097, 19.385], [3.542, 5.411, 25.014], [0.04, 1.533, 23.545], [3.556, 8.219, 25.074], [8.893, -0.126, 20.996], [8.84, 9.203, 19.248], [5.295, 4.121, 24.642], [7.049, 8.22, 25.072], [5.3, 7.903, 23.251], [3.706, 7.852, 19.564], [0.033, 6.122, 21.218], [8.793, 5.38, 23.067], [1.974, 5.332, 20.93], [6.979, 1.526, 17.801], [8.803, 9.372, 24.643], [8.803, 7.901, 23.259], [8.934, 3.782, 19.585], [1.81, 1.236, 19.454], [8.75, 1.242, 19.463], [0.054, 8.216, 25.08], [5.137, 1.496, 19.642], [3.289, 2.574, 19.796], [0.023, 2.313, 19.129], [7.045, 1.536, 23.541], [5.302, 9.369, 24.642], [7.068, 6.545, 21.469], [8.731, 0.454, 15.714], [5.297, 0.127, 23.06], [7.041, 5.412, 25.019], [7.05, 6.786, 23.547], [3.546, 0.16, 25.016], [1.791, 2.648, 23.262], [8.798, 0.126, 23.056], [1.786, 5.375, 23.064], [2.113, 6.539, 19.345], [3.447, 9.289, 21.035], [3.616, 6.61, 21.399], [5.418, 6.688, 19.528], [0.044, 5.408, 25.024], [1.801, 9.369, 24.648], [7.034, 1.272, 21.4], [8.792, 2.654, 23.254], [2.712, 0.141, 17.028], [8.994, 5.078, 17.551], [4.704, 0.907, 17.291], [4.668, 4.975, 17.503], [6.714, 5.888, 16.808], [9.705, 2.577, 15.22], [5.438, 4.13, 15.418], [0.107, 6.4, 17.439], [5.139, 1.071, 11.416], [3.46, 8.203, 12.926], [-0.013, 7.592, 19.317], [5.72, 7.998, 15.874], [7.047, 3.97, 21.352], [0.802, 1.194, 14.568], [7.947, 8.904, 14.227], [2.902, 5.102, 16.162], [7.179, 8.859, 17.507], [8.244, 7.119, 12.875], [3.41, 5.899, 12.77], [10.121, 9.773, 14.3], [2.119, 7.066, 16.473], [8.41, 6.494, 19.326], [0.006, 0.484, 17.858], [3.411, 1.761, 14.422], [3.734, 7.758, 14.911], [6.837, 0.247, 14.068], [3.366, 3.992, 14.414], [8.169, 4.212, 15.473], [5.177, 9.322, 19.184], [5.531, 10.178, 15.67]]}, "run_times": ["melt and quench of 2 cells with the learned potential PET-MAD, 64 runs (174 atoms): 2,160 to 6,438 s each on 4 vCPUs (AMD EPYC, Intel Xeon).", "r²SCAN relaxation in VASP, 128 runs (174 atoms): 1,332 to 7,507 s each on 16 vCPUs (AMD EPYC, Intel Xeon).", "HSE06 single point in VASP, 4 runs (174 atoms): 1,498 to 1,744 s each on 16 vCPUs (AMD EPYC)."]}